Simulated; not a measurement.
{"formula": "CeCuOSe", "space_group": "P4/nmm", "property": "refractive index and optical absorption", "method": {"name": "r²SCAN by independent particles, moved to HSE06's gap, without excitons, local fields, phonons or spin–orbit coupling", "program": "dft", "known_error": "We have no test on magnets, and in our tests on 54 other crystals with direct gaps over 1.2 eV, it missed the refractive index measured below the gap by 3% on average."}, "notes": ["Spin–orbit coupling, which is left out, splits a partly filled f shell, and may change the gap and this spectrum markedly.", "The onsets share the error of HSE06's gap. We have no test on such magnets, and in our tests on 44 magnetic insulators of 3d metals HSE06 missed the measured gap by 0.7 eV on average.", "The remaining notes are on the crystal's structure and ground state.", "r²SCAN leaves the 4f electron of trivalent Ce at the Fermi level, which can make an insulator a metal. A partly filled 4f shell has several states in r²SCAN, and a calculation can end in one that is up to 0.1 eV per atom above the lowest. r²SCAN binds monovalent Cu in oxides too weakly against divalent Cu and the metal, by about 0.1 eV for each Cu atom in our test against measurement. So it makes Cu₂O unstable against CuO and Cu, though the real one is stable.", "Beside the open 4f shell of trivalent Ce, Eu or Yb, the gap in r²SCAN usually opens at the 4f levels, and was 4 to 8 times too narrow in our tests on five oxides.", "r²SCAN can choose the wrong magnetic order, or give one to a crystal that really has none."], "caution": "Some of these results are doubtful; see the notes after them.", "structure": {"origin_choice": 2, "cell": {"a": 4.016, "c": 8.779}, "sites": [["Ce", "2c", 0.25, 0.25, 0.3608], ["Cu", "2a", 0.75, 0.25, 0], ["O", "2b", 0.75, 0.25, 0.5], ["Se", "2c", 0.25, 0.25, 0.8298]], "relaxed_in": "r²SCAN", "starting_structure": "a calculated one from the Open Quantum Materials Database"}, "values": {"refractive_index_at_long_wavelengths": 2.46, "electronic_permittivity": 6.05, "refractive_index_at_589_nm": 2.59, "refractive_index_at_589_nm_by_polarisation": {"across c": 2.61, "along c": 2.54}, "birefringence_at_long_wavelengths": 0.079, "birefringence_at_589_nm": 0.098, "abbe_number": null, "onset_of_direct_absorption_at_1_per_μm_eV": 2.57, "onset_above_band_gap_eV": 0.03, "onset_of_direct_absorption_at_10_per_μm_eV": 3.08, "direct_absorption_at_589_nm_per_μm": 0, "efficiency_of_an_ideal_solar_cell_0.5_μm_thick_by_direct_absorption_percent": 10.5}, "ground_state": {"method": "r²SCAN", "program": "dft", "energy_above_hull_meV_per_atom": 45, "magnetic_order": "ferromagnetic", "kind_of_order_is_decided_in_this_method": false}, "notes_on_the_results": {"notes": ["Every transition is moved up by 2.22 eV, which makes the least direct gap 2.54 eV, as in HSE06. That is also its band gap.", "The transition across r²SCAN's least direct gap, at Γ, is forbidden or nearly so: its Kane energy 2|p|²/m is under 0.01 eV. The first transition at that point whose mean Kane energy is 1 eV or more lies 1.53 eV higher.", "Some polarisation reaches 1 per μm at 2.54 eV, and at 2.81 eV all of them do, a spread of 0.27 eV. By axis, it is first reached at 2.55 eV across c and 2.77 eV along c.", "Up to 10 eV, the mean ε₂, smoothed by 0.1 eV, has peaks of 1.6 at 3.1 eV, 1.7 at 3.8 eV, 7.3 at 5.5 eV and 8.7 at 8.6 eV.", "The mean index rises by 0.1772 from 656 to 486 nm, for an Abbe number of 9.0, which doesn't count, since the crystal absorbs at or near those wavelengths.", "Sunlight (AM1.5G) offers 5.7 mA/cm² above the band gap of 2.54 eV, of which a film 500 nm thick on a mirror, with no reflection at its front, absorbs 5.1. With only the radiative loss of a perfect absorber with that gap, a film's efficiency would be 10.5%. That is as uncertain as the absorption near the edge.", "The shift exceeds the gap that it corrects, so the strength of the absorption near the edge is uncertain. Where that absorption is strong, the index is uncertain too, even at long wavelengths. In a magnet one shift for all transitions is crude, and those within an ion's own shell, which colour many such crystals, are missing. Its magnetic order, with its orbitals, has less symmetry than the given structure, and so adds to any difference between polarisations. Domains, or warmth, would average that part out. r²SCAN misplaces the f levels of Ce, so the transitions from or to them are unreliable.", "The order of its spins splits polarisations that the given structure makes alike, so the spread of the onsets is unsure, and the birefringence may owe something to that order.", "The remaining notes are on the crystal's structure and ground state.", "The magnetic order is undecided, since an order that lay near or below parallel spins in rougher runs has no final run on this structure.", "A distortion to a lower symmetry shifts atoms by up to 0.02 Å, which is averaged out in the structure that is given."]}, "run_times": {"this_property": ["HSE06 single point with band energies (8 atoms, 60 k-points, bands at 7 k-points, spin-polarised): 8.1 min on 16 vCPUs (Intel Xeon).", "r²SCAN single point with independent-particle optics, 2 runs (8 atoms, 288 k-points, spin-polarised): 3.2 min (53 empty bands, k·p interpolation between the k-points) and 3.9 min (1 k-point for the optics, 35 empty bands) on 16 vCPUs.", "Together these used 4.1 vCPU-hours."]}}